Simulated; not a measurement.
{"formula": "MnRu3Si2", "space_group": "P4/mmm", "property": "relaxed structure and formation energy", "method": {"name": "r²SCAN", "program": "dft", "known_error": "On magnetic metals in our tests, it missed measured formation enthalpies by 0.08 eV per atom and volumes by 2% on average. Its competing phases and elements may have used any of our builds. Put on one zero, their energies agreed within 0.13 meV per atom in nine of ten, but about one magnetic run in fifty ended in another state."}, "notes": ["A learned potential took the relaxation's first steps, and DFT finished it. No distortion of lower symmetry was looked for, except any that an order of spins or orbitals brings, so the crystal may be unstable against one.", "The hull is built from a list of measured and predicted phases of these elements, in the same method. Most of those were relaxed by a learned potential and then loosely by DFT, which in a few left the potential's cell as it was.", "In our tests the cohesive energies of 22 transition metals missed by 0.4 eV per atom on average, and a compound carries its elements' errors in proportion.", "The states at the Fermi level are averaged over about 0.1 eV.", "A label such as Ru1 counts that element's sites, in the structure's order.", "The formation energy is relative to antiferromagnetic δ-Mn (lower in r²SCAN than its usual form), hcp Ru and diamond Si.", "Our list of phases has no other structure of this formula, so none was compared.", "r²SCAN can give a metal moments that are too large, or that the real one lacks, and can choose the wrong order."], "caution": "Some of these results are doubtful; see the notes after them.", "structure": {"cell": {"a": 2.92, "c": 8.953}, "sites": [["Mn", "1a", 0, 0, 0], ["Ru", "1d", 0.5, 0.5, 0.5], ["Ru", "2h", 0.5, 0.5, 0.1828], ["Si", "2g", 0, 0, 0.3335]], "relaxed_in": "r²SCAN", "before_relaxation": {"source": "a calculated one from the Alexandria database", "space_group": "P4/mmm", "cell": {"a": 2.952, "c": 8.934}, "sites": [["Mn", "1a", 0, 0, 0], ["Ru", "1d", 0.5, 0.5, 0.5], ["Ru", "2h", 0.5, 0.5, 0.1785], ["Si", "2g", 0, 0, 0.333]]}}, "values": {"formation_energy_eV_per_atom": -0.544, "energy_above_hull_meV_per_atom": 61, "cohesive_energy_eV_per_atom": 5.79, "band_gap_eV": 0.0, "states_at_fermi_level_per_eV_per_atom": 0.43, "unenhanced_sommerfeld_coefficient_mJ_per_K2_per_mol_of_atoms": 1.01, "density_g_per_cm3": 9.01, "volume_Å3_per_atom": 12.72, "magnetic_order": "antiferromagnetic", "kind_of_order_is_decided_in_this_method": true, "net_moment_μB_per_formula_unit": 0.0, "dimensions_of_bonding": 3, "is_polar": false, "nearest_neighbours_Å": {"Ru–Si": 2.47, "Mn–Ru": 2.63}, "neighbours": {"Mn": "8 Ru at 2.63 Å, 4 Mn at 2.92 Å and 2 Si at 2.99 Å", "Ru1": "8 Si at 2.55 Å and 6 Ru (2 at 2.84 and 4 at 2.92 Å)", "Ru2": "4 Si at 2.47 Å, 4 Mn at 2.63 Å and 5 Ru (1 at 2.84 and 4 at 2.92 Å)", "Si": "8 Ru (4 at 2.47 and 4 at 2.55 Å), 5 Si (4 at 2.92 and 1 at 2.98 Å) and 1 Mn at 2.99 Å"}, "lowest_mixture_of_other_formulas": [{"formula": "MnRu4Si3", "space_group": "Im-3m", "share_of_atoms": 0.667, "formation_energy_eV_per_atom": -0.624, "structure_is_from": "our own calculations"}, {"formula": "Ru2MnSi", "space_group": "Fm-3m", "share_of_atoms": 0.333, "formation_energy_eV_per_atom": -0.57, "structure_is_from": "the Materials Project"}], "energy_above_that_mixture_meV_per_atom": 61}, "notes_on_the_results": {"notes": ["In its magnetic order, a distortion shifts atoms by up to 0.01 Å, which is averaged out in the structure that is given."]}, "run_times": {"relaxation_and_ground_state": ["The learned potential PET-OMat, first guess at the structure, which DFT may not use (6 atoms): 7 s on 4 vCPUs (Intel Xeon).", "r²SCAN single point, 11 runs (spin-polarised): from 7 s (6 atoms, 128 k-points) to 17 s (12 atoms, 392 k-points, light settings) on 4 vCPUs, summing to 2.1 min.", "r²SCAN single point, 10 runs (spin-polarised): from 9 s (12 atoms, 400 k-points, light settings) to 28 s (24 atoms, 288 k-points) on 16 vCPUs (AMD EPYC), summing to 2.8 min.", "r²SCAN relaxation, 8 runs (spin-polarised): from 9 s (6 atoms, 1,152 k-points, 5 steps) to 77 s (24 atoms, 288 k-points, 5 steps) on 16 vCPUs, summing to 3.0 min.", "r²SCAN single point with band energies (24 atoms, 288 k-points, bands at 141 k-points, spin-polarised): 55 s on 16 vCPUs (AMD EPYC).", "Together these used 1.9 vCPU-hours."]}}